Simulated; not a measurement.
{"formula": "VMo2Ge", "space_group": "P4_2/mmc", "property": "relaxed structure and formation energy", "method": {"name": "r²SCAN", "program": "dft", "known_error": "On magnetic metals in our tests, it missed measured formation enthalpies by 0.08 eV per atom and volumes by 2% on average. Its competing phases and elements may have used any of our builds. Put on one zero, their energies agreed within 0.13 meV per atom in nine of ten, but about one magnetic run in fifty ended in another state."}, "notes": ["A learned potential took the relaxation's first steps, and DFT finished it. No distortion of lower symmetry was looked for, except any that an order of spins or orbitals brings, so the crystal may be unstable against one.", "The hull is built from a list of measured and predicted phases of these elements, in the same method. Most of those were relaxed by a learned potential and then loosely by DFT, which in a few left the potential's cell as it was.", "In our tests the cohesive energies of 22 transition metals missed by 0.4 eV per atom on average, and a compound carries its elements' errors in proportion.", "The states at the Fermi level are averaged over about 0.1 eV.", "The formation energy is relative to bcc V, bcc Mo and diamond Ge.", "Our list of phases has no other structure of this formula, so none was compared."], "caution": "Some of these results are doubtful; see the notes after them.", "structure": {"cell": {"a": 4.91, "c": 4.806}, "sites": [["V", "2e", 0, 0, 0.25], ["Mo", "4k", 0.2489, 0.5, 0.5], ["Ge", "2c", 0, 0.5, 0]], "relaxed_in": "r²SCAN", "before_relaxation": {"source": "a calculated one from the Open Quantum Materials Database", "space_group": "P4_2/mmc", "cell": {"a": 4.945, "c": 4.814}, "sites": [["V", "2e", 0, 0, 0.25], ["Mo", "4k", 0.2491, 0.5, 0.5], ["Ge", "2c", 0, 0.5, 0]]}}, "values": {"formation_energy_eV_per_atom": -0.271, "energy_above_hull_meV_per_atom": 25, "cohesive_energy_eV_per_atom": 5.22, "band_gap_eV": 0.0, "states_at_fermi_level_per_eV_per_atom": 0.49, "unenhanced_sommerfeld_coefficient_mJ_per_K2_per_mol_of_atoms": 1.15, "density_g_per_cm3": 9.04, "volume_Å3_per_atom": 14.48, "magnetic_order": "antiferromagnetic", "kind_of_order_is_decided_in_this_method": false, "net_moment_μB_per_formula_unit": 0.0, "dimensions_of_bonding": 3, "is_polar": false, "nearest_neighbours_Å": {"V–V": 2.4, "Mo–Mo": 2.44, "Mo–Ge": 2.7}, "neighbours": {"V": "2 V at 2.40 Å (180° apart), 4 Ge at 2.73 Å and 8 Mo at 2.99 Å", "Mo": "6 Mo (1 at 2.44, 1 at 2.47 and 4 at 2.97 Å), 4 Ge (2 at 2.70 and 2 at 2.75 Å) and 4 V at 2.99 Å", "Ge": "8 Mo (4 at 2.70 and 4 at 2.75 Å) and 4 V at 2.73 Å [icosahedron]"}, "lowest_mixture_of_other_formulas": [{"formula": "VMo5Ge2", "space_group": "P-4m2", "share_of_atoms": 0.5, "formation_energy_eV_per_atom": -0.232, "structure_is_by_analogy": true}, {"formula": "V3Mo3Ge2", "space_group": "R32", "share_of_atoms": 0.5, "formation_energy_eV_per_atom": -0.36, "structure_is_by_analogy": true}], "energy_above_that_mixture_meV_per_atom": 25}, "notes_on_the_results": {"notes": ["The magnetic order is undecided, since the lowest states are too close to rank with confidence. Only some starts reach its moments, and DFT often gives such a metal moments that the real one lacks, so this one's may not be real."]}, "run_times": {"relaxation_and_ground_state": ["The learned potential PET-OMat, first guess at the structure, which DFT may not use (8 atoms): 15 s on 4 vCPUs (AMD EPYC).", "r²SCAN single point, 13 runs: from 7 s (8 atoms, 250 k-points, light settings) to 28 s (8 atoms, 250 k-points, spin-polarised, light settings) on 4 vCPUs (AMD EPYC), summing to 3.1 min.", "r²SCAN single point, 6 runs (16 atoms, spin-polarised): from 10 s (144 k-points, light settings) to 31 s (350 k-points) on 16 vCPUs (AMD EPYC), summing to 99 s.", "r²SCAN relaxation, 2 runs (8 atoms, 320 k-points, 5 steps): 11 to 12 s each on 4 vCPUs (AMD EPYC).", "r²SCAN relaxation, 2 runs (4 steps): 8 s (8 atoms, 700 k-points) and 37 s (16 atoms, 350 k-points, spin-polarised) on 16 vCPUs (AMD EPYC).", "r²SCAN single point with band energies (16 atoms, 350 k-points, bands at 118 k-points, spin-polarised): 46 s on 16 vCPUs (AMD EPYC).", "Together these used 65 vCPU-minutes."]}}